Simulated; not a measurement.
{"formula": "Rh6In2C", "space_group": "P4/mmm", "property": "Bader charges", "method": {"name": "r²SCAN, with Bader's analysis of the density", "program": "our DFT code", "known_error": "In our tests on over 100 crystals, our DFT code's and VASP's mean charges of an element differed by 0.01 e in the median, and by about 0.3 e at most, in perchlorates, where our DFT code's match a calculation with all the electrons."}, "notes": ["Sites are numbered by element in the order of the structure's list, and are given only where an element's atoms differ by 0.05 e or more.", "A Bader charge is not an oxidation state: in a salt it's usually smaller, and in an alloy it also counts how the atoms share the space.", "Our own script averages the atoms' charges, and gives any maximum of the density on a bond between two like atoms of a non-metal or metalloid to those atoms.", "Electrons between the atoms, as in an electride, count as an atom's unless the density has a maximum there."], "structure": {"cell": {"a": 4.057, "c": 7.817}, "sites": [["Rh", "2e", 0, 0.5, 0.5], ["Rh", "2f", 0, 0.5, 0], ["Rh", "2g", 0, 0, 0.2575], ["In", "2h", 0.5, 0.5, 0.2601], ["C", "1a", 0, 0, 0]], "relaxed_in": "r²SCAN", "starting_structure": "a calculated one, made by putting other elements into a structure from the Materials Project or the Crystallography Open Database and relaxing it with the learned potential PET-OMat"}, "values": {"mean_charges_e": {"Rh": -0.16, "In": 0.83, "C": -0.7}, "charges_of_unlike_sites_e": {"Rh1": -0.32, "Rh2": -0.02, "Rh3": -0.14}, "mean_basin_volumes_Å3": {"Rh": 15.6, "In": 14.2, "C": 6.9}}, "ground_state": {"method": "r²SCAN", "program": "our DFT code", "energy_above_hull_meV_per_atom": 64, "magnetic_order": "none"}, "notes_on_the_results": {"notes": ["The remaining notes are on the crystal's structure and ground state.", "The crystal lies 64 meV per atom above another structure of this formula, one built by analogy with a form of Rh₆In₂B, in space group Fm-3m."]}, "run_times": {"this_property": ["Our DFT code, r²SCAN single point with Bader charges (9 atoms, 648 k-points): 23 s on 4 vCPUs (AMD EPYC)."]}}